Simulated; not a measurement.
{"formula": "VNi15Si4", "space_group": "P4/mmm", "property": "relaxed structure and formation energy", "method": {"name": "r²SCAN", "program": "dft", "known_error": "On alloys and other crystals with few anions or none in our tests, it missed measured formation enthalpies by 0.05 eV per atom and volumes by 1.5% on average. Its competing phases and elements may have used any of our builds. Put on one zero, their energies agreed within 0.13 meV per atom in nine of ten, but about one magnetic run in fifty ended in another state."}, "notes": ["A learned potential took the relaxation's first steps, and DFT finished it. No distortion of lower symmetry was looked for, except any that an order of spins or orbitals brings, so the crystal may be unstable against one.", "The hull is built from a list of measured and predicted phases of these elements, in the same method. Most of those were relaxed by a learned potential and then loosely by DFT, which in a few left the potential's cell as it was.", "In our tests the cohesive energies of 22 transition metals missed by 0.4 eV per atom on average, and a compound carries its elements' errors in proportion.", "The states at the Fermi level are averaged over about 0.1 eV.", "A label such as Ni1 counts that element's sites, in the structure's order.", "The formation energy is relative to bcc V, ferromagnetic fcc Ni and diamond Si.", "Our list of phases has no other structure of this formula, so none was compared."], "values": {"formation_energy_eV_per_atom": -0.391, "energy_above_hull_meV_per_atom": 3, "cohesive_energy_eV_per_atom": 5.05, "band_gap_eV": 0.0, "states_at_fermi_level_per_eV_per_atom": 0.28, "unenhanced_sommerfeld_coefficient_mJ_per_K2_per_mol_of_atoms": 0.65, "density_g_per_cm3": 8.26, "volume_Å3_per_atom": 10.49, "magnetic_order": "none", "dimensions_of_bonding": 3, "is_polar": false, "nearest_neighbours_Å": {"Ni–Si": 2.42, "Ni–Ni": 2.45, "V–Ni": 2.46}, "neighbours": {"V": "12 Ni (4 at 2.46 and 8 at 2.47 Å) [cuboctahedron]", "Ni1": "4 V at 2.46 Å and 8 Ni at 2.47 Å [cuboctahedron]", "Ni2, Ni3, Ni4 and Ni6": "4 Si at 2.42 to 2.47 Å and 8 Ni at 2.45 to 2.46 Å [cuboctahedron]", "Ni5": "8 Ni (6 at 2.46 and 2 at 2.47 Å), 2 V at 2.47 Å and 2 Si at 2.49 Å [cuboctahedron]", "Si1 and Si2": "12 Ni at 2.42 to 2.49 Å [cuboctahedron]"}, "shortest_distances_of_other_pairs_Å": {"Si–Si": 3.43, "V–V": 3.48, "V–Si": 3.53}, "lowest_mixture_of_other_formulas": [{"formula": "Ni3Si", "space_group": "Pm-3m", "share_of_atoms": 0.8, "formation_energy_eV_per_atom": -0.437, "structure_is_from": "the Materials Project"}, {"formula": "VNi3", "space_group": "I4/mmm", "share_of_atoms": 0.2, "formation_energy_eV_per_atom": -0.223, "structure_is_from": "the Materials Project"}], "energy_above_that_mixture_meV_per_atom": 3}, "structure": {"cell": {"a": 3.477, "c": 17.355}, "sites": [["V", "1a", 0, 0, 0], ["Ni", "1c", 0.5, 0.5, 0], ["Ni", "2e", 0, 0.5, 0.5], ["Ni", "2h", 0.5, 0.5, 0.2008], ["Ni", "2h", 0.5, 0.5, 0.4001], ["Ni", "4i", 0, 0.5, 0.1009], ["Ni", "4i", 0, 0.5, 0.3006], ["Si", "2g", 0, 0, 0.2035], ["Si", "2g", 0, 0, 0.4013]], "relaxed_in": "r²SCAN", "before_relaxation": {"source": "a guess, made by putting other elements into another crystal's structure, and relaxing or resizing it with learned potentials", "space_group": "P4/mmm", "cell": {"a": 3.476, "c": 17.35}, "sites": [["V", "1a", 0, 0, 0], ["Ni", "1c", 0.5, 0.5, 0], ["Ni", "2e", 0, 0.5, 0.5], ["Ni", "2h", 0.5, 0.5, 0.2014], ["Ni", "2h", 0.5, 0.5, 0.4004], ["Ni", "4i", 0, 0.5, 0.1014], ["Ni", "4i", 0, 0.5, 0.3011], ["Si", "2g", 0, 0, 0.2035], ["Si", "2g", 0, 0, 0.4011]]}}, "notes_on_the_results": {"notes": ["The relaxed crystal is itself among the listed phases, one built by analogy with a form of VNi₁₅Ge₄.", "No lower state came from starting with parallel or opposed spins."]}, "run_times": {"relaxation_and_ground_state": ["The learned potential PET-OMat, first guess at the structure, which DFT may not use (20 atoms): 12 s on 4 vCPUs (AMD EPYC).", "r²SCAN single point, 7 runs (20 atoms): from 12 s (162 k-points, light settings) to 39 s (50 k-points, spin-polarised) on 4 vCPUs (Intel Xeon), summing to 2.9 min.", "r²SCAN single point, 5 runs: from 15 s (40 atoms, 81 k-points, spin-polarised, light settings) to 81 s (40 atoms, 72 k-points, spin-polarised, light settings) on 16 vCPUs, summing to 3.0 min.", "r²SCAN relaxation (20 atoms, 256 k-points, 5 steps): 15 s on 16 vCPUs (Intel Xeon).", "r²SCAN single point with band energies (20 atoms, 256 k-points, bands at 130 k-points): 19 s on 16 vCPUs (AMD EPYC).", "Together these used 69 vCPU-minutes."]}}